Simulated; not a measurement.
{"formula": "LaPd3S4", "space_group": "Pm-3n", "property": "Raman spectrum", "method": {"name": "harmonic modes at Γ, from force constants by perturbation theory in r²SCAN", "program": "The DFT code, with our own scripts for the modes and their symmetries", "known_error": "In our tests on 8 metals, half of 23 measured Raman lines were met within 2.1%, but three were 13 to 15% off."}, "notes": ["Only a few kinds of bond are examined in naming a mode's motion, so it may also stretch others.", "The lines' areas aren't calculated.", "The k-points can move a metal's low modes far: in our tests a denser mesh raised one by half in one metal, and made a large imaginary one real in another."], "caution": "Some of these results are doubtful; see the notes after them.", "structure": {"cell": {"a": 6.767}, "sites": [["La", "2a", 0, 0, 0], ["Pd", "6c", 0.25, 0, 0.5], ["S", "8e", 0.25, 0.25, 0.25]], "relaxed_in": "r²SCAN", "starting_structure": "a calculated one from the Materials Project"}, "values": {"lines_allowed_by_symmetry": 4, "strongest_line_cm-1": null, "strongest_line_percent_of_area": null, "strongest_line_efficiency_1e-9_per_cm_per_sr": null, "total_efficiency_1e-9_per_cm_per_sr": null, "lines": [{"frequency_cm-1": 70, "symmetry": "Eg", "kinetic_energy_and_motion": "Pd 98%"}, {"frequency_cm-1": 129, "symmetry": "T2g", "kinetic_energy_and_motion": "Pd 81%, S 19%"}, {"frequency_cm-1": 290, "symmetry": "T2g", "kinetic_energy_and_motion": "S 81%, Pd 19%; stretches Pd–S"}, {"frequency_cm-1": 342, "symmetry": "Eg", "kinetic_energy_and_motion": "S 98%; stretches Pd–S"}], "optical_modes_by_where_symmetry_allows_them": {"Raman": "2Eg + 2T2g", "infrared": "4T1u", "neither Raman nor infrared": "2A2g + A2u + Eu + 3T1g + 3T2u"}}, "ground_state": {"method": "r²SCAN", "program": "dft", "energy_above_hull_meV_per_atom": 0, "magnetic_order": "none"}, "notes_on_the_results": {"notes": ["In r²SCAN the crystal has no gap, so any laser would be in resonance.", "A separate calculation of its harmonic spectrum, by frozen waves, found no imaginary mode at its own wavevectors."]}, "run_times": {"this_property": ["r²SCAN DFPT Γ-point phonons with their ground state (16 atoms, 500 k-points): 25 min on 16 vCPUs (AMD EPYC)."]}}